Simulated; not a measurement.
{"formula": "Bi3ZrNbO9", "space_group": "P2_1", "property": "spontaneous polarisation and its reversal", "method": {"name": "r²SCAN, by the Berry phase along a path from a relaxed non-polar structure, at 0 K", "program": "The DFT code, with our own scripts for that structure, the path, the branch and the barrier", "known_error": "In our tests on 22 ferroelectric phases, the polarisation at 0 K was typically 28% from the one measured at finite temperature and usually too high, by half or more in all five with barriers under 5 meV per atom. At worst it was 6.6 times the measured one in SrBi₂Ta₂O₉ and 3.5 times in Sn₂P₂S₆, or 1.9 and 2.3 times other published values, which we took up only after seeing those misses. No measurement tests the barrier or the field."}, "notes": ["The polarisation is the change from the reference, a non-polar structure halfway to the reversed crystal, on the one branch that the Berry phase follows over 7 points of a path from there to the crystal, which are interpolated and not relaxed. It is the charge that this route carries, and one that moves other atoms, or turns whole molecules, can give another size or the opposite sign.", "The reference was relaxed with its symmetry held, and is given with its own axes, origin and order of sites.", "The shifts of the crystal's sites run from the reference to the crystal, and are measured from the mean of the O atoms.", "The reference is the top of the path. Another route could be easier.", "The ideal field comes from the path's steepest slope of the energy against the polarisation, with the whole crystal turning over at once. Real crystals switch at far lower fields, by moving the walls between domains, if they don't break down first.", "Of four far references that were found, DFT was given only the one that a learned potential, PET-OMat, chose after relaxing each itself. No value here is the potential's.", "References were sought only in the crystal's primitive cell. An antipolar order that needs a larger cell wasn't tried, and could lie far lower, even below the crystal.", "Where a cation has a lone pair, as Pb, Bi and Sn can, r²SCAN can greatly overstate the polar distortion, as it did in PbTiO₃ and Sn₂P₂S₆.", "The values leave out spin–orbit coupling.", "The remaining notes are on the crystal's structure and ground state.", "With spin–orbit coupling a gap in r²SCAN is usually too narrow, so it needn't be nearer the real one than the gap without."], "caution": "Some of these results are doubtful; see the notes after them.", "structure": {"cell": {"a": 5.5, "b": 5.569, "c": 13.308, "beta": 101.78}, "sites": [["Bi", "2a", 0.0132, 0, 0.095], ["Bi", "2a", 0.2584, 0.0152, 0.4969], ["Bi", "2a", 0.4248, 0.9689, 0.9002], ["Zr", "2a", 0.3341, 0.5731, 0.6727], ["Nb", "2a", 0.161, 0.5743, 0.3253], ["O", "2a", 0.0227, 0.5733, 0.1883], ["O", "2a", 0.0187, 0.8117, 0.6253], ["O", "2a", 0.0905, 0.2978, 0.6253], ["O", "2a", 0.2269, 0.7754, 0.9984], ["O", "2a", 0.2618, 0.2717, 1.0003], ["O", "2a", 0.3358, 0.6021, 0.8212], ["O", "2a", 0.338, 0.618, 0.5023], ["O", "2a", 0.3464, 0.89, 0.332], ["O", "2a", 0.467, 0.4039, 0.3306]], "relaxed_in": "r²SCAN", "starting_structure": "a guess, made by putting other elements into another crystal's structure, and relaxing or resizing it with learned potentials"}, "values": {"spontaneous_polarisation_μC_per_cm2": 55.6, "switching_barrier_upper_bound_meV_per_atom": 33.0, "polar_well_depth_upper_bound_meV_per_atom": 33.0, "ideal_switching_field_upper_bound_MV_per_cm": 10.2, "its_components_along_the_axes_μC_per_cm2": {"b": -55.6}, "quanta_between_branches_μC_per_cm2": {"b": 22.4}, "shifts_along_the_polarisation_Å": {"Bi1": 0.46, "Bi2": 0.38, "Bi3": 0.63, "Zr": 0.05, "Nb": 0.05, "O1": 0.05, "O2": 0.17, "O3": 0.14, "O4": 0.31, "O5": 0.35, "O6": -0.11, "O7": -0.2, "O8": -0.31, "O9": -0.41}, "reference_band_gap_eV": 2.86, "reference_energy_above_the_crystal_meV_per_atom": 33.0, "reference_structure": {"space_group": "P2_1/m", "cell": {"a": 5.595, "b": 5.587, "c": 13.194, "beta": 102.18}, "sites": [["Bi", "2e", 0.0156, 0.25, 0.0942], ["Bi", "2e", 0.2403, 0.25, 0.504], ["Bi", "2e", 0.3891, 0.25, 0.8976], ["Zr", "2e", 0.8275, 0.25, 0.6689], ["Nb", "2e", 0.6672, 0.25, 0.3285], ["O", "2e", 0.0084, 0.25, 0.8135], ["O", "2e", 0.6555, 0.25, 0.4981], ["O", "2e", 0.7051, 0.25, 0.193], ["O", "4f", 0.0489, 0.5102, 0.6145], ["O", "4f", 0.2441, 0.0021, 0.9964], ["O", "4f", 0.4379, 0.5017, 0.3218]]}}, "ground_state": {"method": "r²SCAN", "program": "dft", "energy_above_hull_meV_per_atom": 5, "magnetic_order": "none"}, "notes_on_the_results": {"notes": ["The path has a gap at every point that was calculated.", "Another reference, in space group C222_1, lies 60.3 meV per atom above the crystal. Its unrelaxed path's barrier is 60.3 meV per atom. It gives the same polarisation.", "Another reference, in space group P2_1/m, lies 127 meV per atom above the crystal. Its unrelaxed path's barrier is 127 meV per atom. By that route the polarisation would be 10.9 μC/cm² along −b, since other atoms end in other places, and so more or less charge is carried across the crystal.", "The search went on to far references, which take a large shear, or a shift of over 1.2 Å for some atom or 0.56 Å as a root mean square. Their paths' values are printed only for comparison, since a real crystal may well not switch by so long a route.", "A far one, in space group P222_1, lies 126 meV per atom above the crystal. Its unrelaxed path's barrier is 354 meV per atom, and it carries 22.1 μC/cm².", "The remaining notes are on the crystal's structure and ground state.", "Without spin–orbit coupling, a wide gap in r²SCAN of an oxide of Bi is typically within about 10% of the measured edge of absorption."]}, "run_times": {"this_property": ["r²SCAN relaxation, 7 runs (28 atoms): from 17 s (30 k-points, 10 steps) to 34 s (24 k-points, 15 steps) on 16 vCPUs (AMD EPYC), summing to 2.7 min.", "r²SCAN single point, 2 runs (28 atoms): 12 s (96 k-points) and 12 s (112 k-points) on 16 vCPUs (AMD EPYC).", "r²SCAN single point with band energies, 8 runs (28 atoms): from 8 s (24 k-points, bands at 15 k-points) to 20 s (24 k-points, bands at 81 k-points) on 16 vCPUs (AMD EPYC), summing to 1.8 min.", "r²SCAN single point with band energies, 2 runs (28 atoms): 24 s (24 k-points, bands at 10 k-points) and 36 s (36 k-points, bands at 11 k-points) on 4 vCPUs (AMD EPYC).", "r²SCAN single point with Berry-phase polarisation, 32 runs (28 atoms): from 9 s (50 k-points) to 28 s (5×5×5 k-mesh) on 16 vCPUs (AMD EPYC), summing to 9.6 min.", "The learned potential PET-OMat, screening of polarisation-switching paths (28 atoms, 4 paths): 47 s on 4 vCPUs (AMD EPYC).", "Together these used 4.0 vCPU-hours."]}}